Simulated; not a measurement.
{"formula": "Ti2FeRu", "space_group": "Fm-3m", "property": "relaxed structure and formation energy", "method": {"name": "r²SCAN", "program": "dft", "known_error": "On alloys and other crystals with few anions or none in our tests, it missed measured formation enthalpies by 0.05 eV per atom and volumes by 1.5% on average. Its competing phases and elements may have used any of our builds. Put on one zero, their energies agreed within 0.13 meV per atom in nine of ten, but about one magnetic run in fifty ended in another state."}, "notes": ["A learned potential took the relaxation's first steps, and DFT finished it. No distortion of lower symmetry was looked for, except any that an order of spins or orbitals brings, so the crystal may be unstable against one.", "The hull is built from a list of measured and predicted phases of these elements, in the same method. Most of those were relaxed by a learned potential and then loosely by DFT, which in a few left the potential's cell as it was.", "In our tests the cohesive energies of 22 transition metals missed by 0.4 eV per atom on average, and a compound carries its elements' errors in proportion.", "The states at the Fermi level are averaged over about 0.1 eV.", "The formation energy is relative to ω-Ti (lower in r²SCAN than its usual form), ferromagnetic bcc Fe and hcp Ru.", "Our list of phases has no other structure of this formula, so none was compared.", "The relaxed crystal is itself among the listed phases, one from the Materials Project.", "r²SCAN puts the magnetic metals Cr, Fe and Co too low in energy beside many of their compounds, so one that has been made can seem unstable, most of all where that element is among its competing phases. In our tests, the formation energies of CoSb, Co₂P, Zr₂Co, HfCo₂, FeGe, FeSi and Cr₃Si lay about 0.1 to 0.2 eV per atom above measured ones, but those of Pt's alloys with Cr or Fe (CrPt₃, FePt, FePt₃ and Fe₃Pt) lay about as far below."], "structure": {"cell": {"a": 6.016}, "sites": [["Ti", "8c", 0.25, 0.25, 0.25], ["Fe", "4a", 0, 0, 0], ["Ru", "4b", 0.5, 0.5, 0.5]], "relaxed_in": "r²SCAN", "before_relaxation": {"source": "a calculated one from the Alexandria database", "space_group": "Fm-3m", "cell": {"a": 6.048}, "sites": [["Ti", "8c", 0.25, 0.25, 0.25], ["Fe", "4a", 0, 0, 0], ["Ru", "4b", 0.5, 0.5, 0.5]]}}, "values": {"formation_energy_eV_per_atom": -0.513, "energy_above_hull_meV_per_atom": 21, "cohesive_energy_eV_per_atom": 5.6, "band_gap_eV": 0.0, "states_at_fermi_level_per_eV_per_atom": 0.21, "unenhanced_sommerfeld_coefficient_mJ_per_K2_per_mol_of_atoms": 0.5, "density_g_per_cm3": 7.71, "volume_Å3_per_atom": 13.61, "magnetic_order": "none", "dimensions_of_bonding": 3, "is_polar": false, "nearest_neighbours_Å": {"Ti–Fe": 2.61, "Ti–Ru": 2.61}, "neighbours": {"Ti": "4 Ru at 2.61 Å, 4 Fe at 2.61 Å and 6 Ti at 3.01 Å", "Fe": "8 Ti at 2.61 Å and 6 Ru at 3.01 Å", "Ru": "8 Ti at 2.61 Å and 6 Fe at 3.01 Å"}, "lowest_mixture_of_other_formulas": [{"formula": "TiFe", "space_group": "Pm-3m", "share_of_atoms": 0.5, "formation_energy_eV_per_atom": -0.228, "structure_is_from": "the Materials Project"}, {"formula": "TiRu", "space_group": "Pm-3m", "share_of_atoms": 0.5, "formation_energy_eV_per_atom": -0.839, "structure_is_from": "the Materials Project"}], "energy_above_that_mixture_meV_per_atom": 21}, "notes_on_the_results": {"notes": ["No lower state came from starting with parallel or opposed spins.", "It has no gap, as the valence and conduction bands overlap, by at least 0.56 eV."]}, "run_times": {"relaxation_and_ground_state": ["The learned potential PET-OMat, first guess at the structure, which DFT may not use (4 atoms): 9 s on 4 vCPUs (AMD EPYC).", "r²SCAN single point, 10 runs: from 4 s (4 atoms, 8×8×8 k-mesh, light settings) to 36 s (16 atoms, 128 k-points, spin-polarised, light settings) on 4 vCPUs (AMD EPYC), summing to 2.0 min.", "r²SCAN relaxation, 4 runs (4 atoms): from 8 s (9×9×9 k-mesh, 5 steps) to 19 s (9×9×9 k-mesh, spin-polarised, 8 steps) on 4 vCPUs (AMD EPYC), summing to 57 s.", "r²SCAN relaxation, 2 runs (8 atoms, 338 k-points, spin-polarised, 6 steps): 14 to 19 s each on 16 vCPUs (AMD EPYC).", "r²SCAN single point (4 atoms, 8×8×8 k-mesh, spin-polarised, light settings): 5 s on 4 vCPUs (AMD EPYC).", "r²SCAN single point with band energies, 4 runs (4 atoms, 9×9×9 k-mesh): from 5 s (bands at 28 k-points) to 7 s (bands at 415 k-points) on 4 vCPUs (AMD EPYC), summing to 23 s.", "Together these used 23 vCPU-minutes."]}}